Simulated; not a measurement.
{"formula": "TeO2", "space_group": "P4_12_12", "property": "core-level shift in X-ray photoemission", "of": {"line": "O 1s", "reference": "IrO₂, in space group 136"}, "method": {"name": "r²SCAN without spin–orbit coupling, with a core electron taken out of one atom in a supercell of 48 atoms, and the valence electrons relaxed (ΔSCF). Our own script subtracts the reference crystal's result", "program": "VASP 6.6.1, with our DFT code and pydefect 0.10.1 for a charged supercell's images", "known_error": "In our tests on 16 lines of oxides with a gap, 11 shifts were 0.4 to 1.5 eV above the measured ones, by 1.1 on average, and the others, which were Ti's and those of the narrow-gap Bi₂O₂Se, were up to 0.8 below them."}, "notes": ["The hole leaves the supercell charged. The screening part includes a correction of +0.46 eV for its periodic images, with the electrons' permittivity of 4.8 to 5.4 that our DFT code gives in r²SCAN.", "Counted from the valence band's top, as the known error's measurements of such crystals are too, a shift tells as much of that top as of the atom's charge. Counted from the Fermi level, as most spectra are, the line would lie higher by up to that top's real distance from the conduction band. The top is r²SCAN's, whose error differs between kinds of state, so a small shift between two crystals with unlike tops may be the functional's.", "A positive shift is a higher binding energy than the reference's. The initial-state part is from the level's depth in the ground state, and the screening part is positive where the hole is screened less well than in the reference. Satellites, vibrations and surfaces are left out.", "The level's depth is from the crystal's own cell, and the screening part from two runs of the supercell with the same settings, with the hole and without. There the hole's atom is a species of its own, and the others may have softer PAW files.", "The reference was calculated at its measured structure.", "The remaining notes are on the crystal's structure and ground state.", "The gap in r²SCAN is typically 20 to 30% too narrow, by our tests."], "values": {"binding_energy_from_the_valence_band_top_eV": 528.67, "binding_energy_shift_eV": -1.33, "initial_state_part_eV": -2.58, "screening_part_eV": 1.25, "counted_from": "the valence band's top", "reference_counted_from": "the Fermi level"}, "structure": {"cell": {"a": 4.845, "c": 7.704}, "sites": [["Te", "4a", 0.0299, 0.0299, 0], ["O", "8b", 0.1389, 0.262, 0.184]], "relaxed_in": "r²SCAN", "starting_structure": "a calculated one from the Materials Project"}, "ground_state": {"method": "r²SCAN", "program": "our DFT code", "energy_above_hull_meV_per_atom": 0, "magnetic_order": "none"}, "notes_on_the_results": {"notes": ["The remaining notes are on the crystal's structure and ground state.", "The crystal's relaxation began in space group P2_12_12_1 with 12 atoms in the primitive cell, and ended within 0.03 Å of the higher symmetry of space group P4_12_12."]}, "run_times": {"this_property": ["Our DFT code, r²SCAN DFPT permittivity and Born charges with their ground state (12 atoms, 75 k-points, further k-points of its own for the field's response): 7 s on 16 vCPUs (AMD EPYC).", "pydefect, image-charge correction: 1 s on 4 vCPUs (AMD EPYC).", "Its runs, timed or not, include those on its reference."]}}